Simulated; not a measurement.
{"formula": "Ta2CuAu", "space_group": "P4mm", "property": "Bader charges", "method": {"name": "r²SCAN, with Bader's analysis of the density", "program": "our DFT code", "known_error": "In our tests on over 100 crystals, our DFT code's and VASP's mean charges of an element differed by 0.01 e in the median, and by about 0.3 e at most, in perchlorates, where our DFT code's match a calculation with all the electrons."}, "notes": ["Sites are numbered by element in the order of the structure's list, and are given only where an element's atoms differ by 0.05 e or more.", "A Bader charge is not an oxidation state: in a salt it's usually smaller, and in an alloy it also counts how the atoms share the space.", "Our own script averages the atoms' charges, and gives any maximum of the density on a bond between two like atoms of a non-metal or metalloid to those atoms.", "Electrons between the atoms, as in an electride, count as an atom's unless the density has a maximum there.", "The values leave out spin–orbit coupling."], "structure": {"cell": {"a": 2.84, "c": 8.042}, "sites": [["Ta", "1a", 0, 0, 0], ["Ta", "1b", 0.5, 0.5, 0.2797], ["Cu", "1a", 0, 0, 0.5107], ["Au", "1b", 0.5, 0.5, 0.7381]], "relaxed_in": "r²SCAN", "starting_structure": "a calculated one from the Alexandria database"}, "values": {"mean_charges_e": {"Ta": 0.48, "Cu": -0.25, "Au": -0.71}, "charges_of_unlike_sites_e": {"Ta1": 0.52, "Ta2": 0.44}, "mean_basin_volumes_Å3": {"Ta": 16.5, "Cu": 13.0, "Au": 18.9}}, "ground_state": {"method": "r²SCAN", "program": "our DFT code", "energy_above_hull_meV_per_atom": 82, "magnetic_order": "none"}, "notes_on_the_results": {"notes": ["The remaining notes are on the crystal's structure and ground state.", "The crystal's relaxation began in space group Cmm2 with 4 atoms in the primitive cell, and ended within 0.03 Å of the higher symmetry of space group P4mm."]}, "run_times": {"this_property": ["Our DFT code, r²SCAN single point with Bader charges (4 atoms, 3,240 k-points): 88 s on 4 vCPUs (Intel Xeon)."]}}